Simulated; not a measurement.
{"series": "HF splitting across the bonds of hydrogenated amorphous silicon carbonitride (SiCN:H) with 21% H", "what_changes": "the bond", "about": "These values are gathered from the members' own records, and the series may have further members that aren't given here. A pair of members is compared in the methods that have both. The methods disagree on it if two put it in opposite orders, each by more than any stated margin, and it's otherwise too close to tell if one is within that margin. Signs are counted likewise. A percentage is null where the mean size is within the margin. Agreement between methods doesn't show that they're right.", "quantities": [{"quantity": "the lowest top over the free gas, in eV", "methods_and_checks": ["Plane-wave PAW DFT in VASP 6.6.1, at Γ, in periodic amorphous cells with no surface, which a learned potential quenched or annealed and DFT relaxed. The learned potential PET-MAD searched the bonds, and r²SCAN+rVV10 repeated a few. The other methods are single points at its structures. A molecule H–Y splits across a bond M–X, to give M–Y and X–H. It reacts, with no second one to help it, and energies have no zero-point term. A top is a path's highest saddle, and its barrier counts from the lowest minimum found before it, inside the film. A lowest value is among the few bonds that DFT repeated, and a typical one is a mean over about three near the potential's median. Energies over the free gas include the strain of making room in a cell of fixed volume, which a surface would spare, and which can outweigh the bonds' own energies in a dense film or for a large molecule. At a metal, Y usually ends among several cations, of which M is only one and needn't be the nearest, so a film's different bonds can give much the same products. In a silicate X may have no second Si, so that the reaction there cuts no bridge between two Si. These reactions missed our thin check against measurements: the lowest energies of reaction were about 1.1 eV (530%) too low, the measured ones lay between our lowest and typical ones, and one of three orders was wrong. In small molecules all four functionals put such tops about 0.2 eV (15%) under CCSD(T)'s, so their agreement doesn't bound the error. A typical value is also unsure by about 0.2 eV (11 to 27%), from the choice of bonds. In films with a metal, a harder search moved values by up to 0.4 eV (about half their size), and a large molecule's typical ones by far more."], "agreement": {"margin": 0.1, "all methods": {"on_each_pair's_order": {"agree": 2, "disagree": 0, "too_close_to_tell": 1}}, "r²SCAN against r²SCAN+rVV10": {"on_each_pair's_order": {"agree": 2, "disagree": 0, "too_close_to_tell": 1}, "mean_difference": 0.17, "mean_absolute_difference_as_percent_of_the_mean_size": 73.9}, "rev-vdW-DF2 against r²SCAN+rVV10": {"on_each_pair's_order": {"agree": 2, "disagree": 0, "too_close_to_tell": 1}, "mean_difference": 0.09, "mean_absolute_difference_as_percent_of_the_mean_size": 39.1}, "PBE0-D3(BJ) against r²SCAN+rVV10": {"on_each_pair's_order": {"agree": 2, "disagree": 0, "too_close_to_tell": 1}, "mean_difference": 0.137, "mean_absolute_difference_as_percent_of_the_mean_size": 59.4}}}, {"quantity": "the barrier at the bond with the lowest top, in eV", "methods_and_checks": ["Plane-wave PAW DFT in VASP 6.6.1, at Γ, in periodic amorphous cells with no surface, which a learned potential quenched or annealed and DFT relaxed. The learned potential PET-MAD searched the bonds, and r²SCAN+rVV10 repeated a few. The other methods are single points at its structures. A molecule H–Y splits across a bond M–X, to give M–Y and X–H. It reacts, with no second one to help it, and energies have no zero-point term. A top is a path's highest saddle, and its barrier counts from the lowest minimum found before it, inside the film. A lowest value is among the few bonds that DFT repeated, and a typical one is a mean over about three near the potential's median. Energies over the free gas include the strain of making room in a cell of fixed volume, which a surface would spare, and which can outweigh the bonds' own energies in a dense film or for a large molecule. At a metal, Y usually ends among several cations, of which M is only one and needn't be the nearest, so a film's different bonds can give much the same products. In a silicate X may have no second Si, so that the reaction there cuts no bridge between two Si. These reactions missed our thin check against measurements: the lowest energies of reaction were about 1.1 eV (530%) too low, the measured ones lay between our lowest and typical ones, and one of three orders was wrong. In small molecules all four functionals put such tops about 0.2 eV (15%) under CCSD(T)'s, so their agreement doesn't bound the error. A typical value is also unsure by about 0.2 eV (11 to 27%), from the choice of bonds. In films with a metal, a harder search moved values by up to 0.4 eV (about half their size), and a large molecule's typical ones by far more."], "agreement": {"margin": 0.1, "all methods": {"on_each_pair's_order": {"agree": 2, "disagree": 0, "too_close_to_tell": 1}}, "r²SCAN against r²SCAN+rVV10": {"on_each_pair's_order": {"agree": 2, "disagree": 0, "too_close_to_tell": 1}, "mean_difference": -0.00667, "mean_absolute_difference_as_percent_of_the_mean_size": 1.4}, "rev-vdW-DF2 against r²SCAN+rVV10": {"on_each_pair's_order": {"agree": 2, "disagree": 0, "too_close_to_tell": 1}, "mean_difference": -0.0133, "mean_absolute_difference_as_percent_of_the_mean_size": 2.9}, "PBE0-D3(BJ) against r²SCAN+rVV10": {"on_each_pair's_order": {"agree": 2, "disagree": 0, "too_close_to_tell": 1}, "mean_difference": 0.0333, "mean_absolute_difference_as_percent_of_the_mean_size": 7.2}}}, {"quantity": "the lowest energy of reaction, in eV", "methods_and_checks": ["Plane-wave PAW DFT in VASP 6.6.1, at Γ, in periodic amorphous cells with no surface, which a learned potential quenched or annealed and DFT relaxed. The learned potential PET-MAD searched the bonds, and r²SCAN+rVV10 repeated a few. The other methods are single points at its structures. A molecule H–Y splits across a bond M–X, to give M–Y and X–H. It reacts, with no second one to help it, and energies have no zero-point term. A top is a path's highest saddle, and its barrier counts from the lowest minimum found before it, inside the film. A lowest value is among the few bonds that DFT repeated, and a typical one is a mean over about three near the potential's median. Energies over the free gas include the strain of making room in a cell of fixed volume, which a surface would spare, and which can outweigh the bonds' own energies in a dense film or for a large molecule. At a metal, Y usually ends among several cations, of which M is only one and needn't be the nearest, so a film's different bonds can give much the same products. In a silicate X may have no second Si, so that the reaction there cuts no bridge between two Si. These reactions missed our thin check against measurements: the lowest energies of reaction were about 1.1 eV (530%) too low, the measured ones lay between our lowest and typical ones, and one of three orders was wrong. In small molecules all four functionals put such tops about 0.2 eV (15%) under CCSD(T)'s, so their agreement doesn't bound the error. A typical value is also unsure by about 0.2 eV (11 to 27%), from the choice of bonds. In films with a metal, a harder search moved values by up to 0.4 eV (about half their size), and a large molecule's typical ones by far more."], "agreement": {"margin": 0.1, "all methods": {"on_each_pair's_order": {"agree": 2, "disagree": 0, "too_close_to_tell": 1}}, "r²SCAN against r²SCAN+rVV10": {"on_each_pair's_order": {"agree": 3, "disagree": 0}, "mean_difference": 0.123, "mean_absolute_difference_as_percent_of_the_mean_size": 5.9}, "rev-vdW-DF2 against r²SCAN+rVV10": {"on_each_pair's_order": {"agree": 3, "disagree": 0}, "mean_difference": 0.223, "mean_absolute_difference_as_percent_of_the_mean_size": 10.8}, "PBE0-D3(BJ) against r²SCAN+rVV10": {"on_each_pair's_order": {"agree": 2, "disagree": 0, "too_close_to_tell": 1}, "mean_difference": 0.177, "mean_absolute_difference_as_percent_of_the_mean_size": 8.5}}}, {"quantity": "a typical top over the free gas, in eV", "methods_and_checks": ["Plane-wave PAW DFT in VASP 6.6.1, at Γ, in periodic amorphous cells with no surface, which a learned potential quenched or annealed and DFT relaxed. The learned potential PET-MAD searched the bonds, and r²SCAN+rVV10 repeated a few. The other methods are single points at its structures. A molecule H–Y splits across a bond M–X, to give M–Y and X–H. It reacts, with no second one to help it, and energies have no zero-point term. A top is a path's highest saddle, and its barrier counts from the lowest minimum found before it, inside the film. A lowest value is among the few bonds that DFT repeated, and a typical one is a mean over about three near the potential's median. Energies over the free gas include the strain of making room in a cell of fixed volume, which a surface would spare, and which can outweigh the bonds' own energies in a dense film or for a large molecule. At a metal, Y usually ends among several cations, of which M is only one and needn't be the nearest, so a film's different bonds can give much the same products. In a silicate X may have no second Si, so that the reaction there cuts no bridge between two Si. These reactions missed our thin check against measurements: the lowest energies of reaction were about 1.1 eV (530%) too low, the measured ones lay between our lowest and typical ones, and one of three orders was wrong. In small molecules all four functionals put such tops about 0.2 eV (15%) under CCSD(T)'s, so their agreement doesn't bound the error. A typical value is also unsure by about 0.2 eV (11 to 27%), from the choice of bonds. In films with a metal, a harder search moved values by up to 0.4 eV (about half their size), and a large molecule's typical ones by far more."], "agreement": {"margin": 0.1, "all methods": {"on_each_pair's_order": {"agree": 0, "disagree": 0, "too_close_to_tell": 3}}, "r²SCAN against r²SCAN+rVV10": {"on_each_pair's_order": {"agree": 0, "disagree": 0, "too_close_to_tell": 3}, "mean_difference": 0.173, "mean_absolute_difference_as_percent_of_the_mean_size": 17.7}, "rev-vdW-DF2 against r²SCAN+rVV10": {"on_each_pair's_order": {"agree": 0, "disagree": 0, "too_close_to_tell": 3}, "mean_difference": 0.02, "mean_absolute_difference_as_percent_of_the_mean_size": 4.8}, "PBE0-D3(BJ) against r²SCAN+rVV10": {"on_each_pair's_order": {"agree": 1, "disagree": 0, "too_close_to_tell": 2}, "mean_difference": 0.157, "mean_absolute_difference_as_percent_of_the_mean_size": 16.0}}}, {"quantity": "a typical barrier, in eV"}, {"quantity": "a typical energy of reaction, in eV", "methods_and_checks": ["Plane-wave PAW DFT in VASP 6.6.1, at Γ, in periodic amorphous cells with no surface, which a learned potential quenched or annealed and DFT relaxed. The learned potential PET-MAD searched the bonds, and r²SCAN+rVV10 repeated a few. The other methods are single points at its structures. A molecule H–Y splits across a bond M–X, to give M–Y and X–H. It reacts, with no second one to help it, and energies have no zero-point term. A top is a path's highest saddle, and its barrier counts from the lowest minimum found before it, inside the film. A lowest value is among the few bonds that DFT repeated, and a typical one is a mean over about three near the potential's median. Energies over the free gas include the strain of making room in a cell of fixed volume, which a surface would spare, and which can outweigh the bonds' own energies in a dense film or for a large molecule. At a metal, Y usually ends among several cations, of which M is only one and needn't be the nearest, so a film's different bonds can give much the same products. In a silicate X may have no second Si, so that the reaction there cuts no bridge between two Si. These reactions missed our thin check against measurements: the lowest energies of reaction were about 1.1 eV (530%) too low, the measured ones lay between our lowest and typical ones, and one of three orders was wrong. In small molecules all four functionals put such tops about 0.2 eV (15%) under CCSD(T)'s, so their agreement doesn't bound the error. A typical value is also unsure by about 0.2 eV (11 to 27%), from the choice of bonds. In films with a metal, a harder search moved values by up to 0.4 eV (about half their size), and a large molecule's typical ones by far more."], "agreement": {"margin": 0.1, "all methods": {"on_each_pair's_order": {"agree": 2, "disagree": 0, "too_close_to_tell": 1}}, "r²SCAN against r²SCAN+rVV10": {"on_each_pair's_order": {"agree": 3, "disagree": 0}, "mean_difference": 0.13, "mean_absolute_difference_as_percent_of_the_mean_size": 21.3}, "rev-vdW-DF2 against r²SCAN+rVV10": {"on_each_pair's_order": {"agree": 2, "disagree": 0, "too_close_to_tell": 1}, "mean_difference": 0.15, "mean_absolute_difference_as_percent_of_the_mean_size": 24.6}, "PBE0-D3(BJ) against r²SCAN+rVV10": {"on_each_pair's_order": {"agree": 3, "disagree": 0}, "mean_difference": 0.137, "mean_absolute_difference_as_percent_of_the_mean_size": 22.4}}}]}